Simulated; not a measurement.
{"formula": "CaRhSi3", "space_group": "I4mm", "property": "electric field gradients and quadrupole couplings", "method": {"name": "r²SCAN", "program": "dft", "known_error": "In our tests on 74 crystals, 83 quadrupole couplings of various elements lay typically 10% from the measured ones, and within 25% four times in five, though small ones can be far off."}, "notes": ["The gradients are for atoms at rest. Vzz is the tensor's principal value of largest size. A coupling is the size of eQVzz/h, for the isotope's tabulated quadrupole moment Q (Stone, IAEA, INDC(NDS)-0833, 2021). A site's number counts its element's sites in the structure's order."], "caution": "Some of these results are doubtful; see the notes after them.", "structure": {"cell": {"a": 4.145, "c": 9.964}, "sites": [["Ca", "2a", 0, 0, 0], ["Rh", "2a", 0, 0, 0.3533], ["Si", "2a", 0, 0, 0.5911], ["Si", "4b", 0, 0.5, 0.2407]], "relaxed_in": "r²SCAN", "starting_structure": "a calculated one, made by putting other elements into a structure from the Materials Project or the Crystallography Open Database and relaxing it with the learned potential PET-OMat"}, "values": {"sites": {"Ca": {"Vzz_1e21_V_per_m2": 1.21, "asymmetry": 0.0, "Vzz_axis": "along c", "isotope": "43Ca", "quadrupole_coupling_size_MHz": 1.2, "highest_NQR_line_MHz": 0.256}, "Rh": {"Vzz_1e21_V_per_m2": -3.58, "asymmetry": 0.0}, "Si1": {"Vzz_1e21_V_per_m2": -3.56, "asymmetry": 0.0}, "Si2": {"Vzz_1e21_V_per_m2": 5.28, "asymmetry": 0.26}}}, "ground_state": {"method": "r²SCAN", "program": "dft", "energy_above_hull_meV_per_atom": 12, "magnetic_order": "none"}, "notes_on_the_results": {"notes": ["At Rh, Si1 and Si2, a coarser mesh of k-points may change the gradient by up to a quarter, or by 0.04 × 10²¹ V/m² where it is small."]}, "run_times": {"this_property": ["r²SCAN single point with electric field gradients, 2 runs (5 atoms): 17 s (2,025 k-points) and 32 s (4,800 k-points) on 4 vCPUs (AMD EPYC)."]}}